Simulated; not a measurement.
{"material": "Cu(001) on CoSi₂(111) (fluorite structure)", "family": "metal films on silicides and a germanide", "design": {"metal": "Cu(001)", "substrate": "CoSi2(111)"}, "interface": "Cu(001) on CoSi₂(111) (fluorite structure)", "metal_structure": "fcc", "model": "A clean film on a clean face, at 0 K. It is strained to a common cell with at least six of its atoms to a layer, and never to a smaller one or a multiple of that, even where the two lattices match, so it usually meets the face at many different sites. The work of adhesion is the work to part them, or twice the metal's surface energy if that is less. The contact angle follows from it by the Young–Dupré equation.", "method": "r²SCAN+rVV10 with PAW at 450 eV, in the DFT code. The learned potential PET-MAD searched for the face's reconstruction and the film's placing, and DFT relaxed the lowest that it found, with the ceramic's lower half held and the film's outer layers rigid. There is no dipole correction. Each material's crystal and surface energy, and an insulator's band edges, were calculated once beforehand, and aren't among this design's timed runs.", "check_against_measurements": {"summary": "No measurement of wetting was found for these crystals, so the values are unchecked. On insulating oxides and halides, the same method's changes were 0.73 J/m² off, against 0.84 for predicting none.", "properties": {}}, "work_of_adhesion_J_per_m2": 3.19, "work_to_part_J_per_m2": 3.19, "work_to_part_before_sides_relax_J_per_m2": 3.41, "work_to_part_by_PET_MAD_J_per_m2": 2.41, "given_back_as_sides_relax_J_per_m2": {"film": 0.12, "ceramic": 0.1}, "contact_angle_degrees": 55, "metal_surface_energy_J_per_m2": 2.02, "ceramic_surface_energy_mean_of_both_faces_J_per_m2": 1.98, "first_layer_above_highest_ceramic_atom_angstrom": 1.74, "first_layer_to_nearest_ceramic_atom": {"Cu–Si": {"least_angstrom": 2.21, "mean_angstrom": 2.37, "film_atoms": 15, "film_atoms_near_the_least": 15, "near_means_within_angstrom": 0.35}, "Cu–Co": {"least_angstrom": 2.52, "mean_angstrom": 2.77, "film_atoms": 15, "film_atoms_near_the_least": 11, "near_means_within_angstrom": 0.35}}, "in_the_top_angstrom_of_a_cell_of_the_bare_face": "1 Si and 1 Co", "area_angstrom2": 97.6, "film_principal_strains": [0.0327, -0.0063], "angle_as_laid_between_film_shortest_in_plane_bond_and_face_shortest_repeat_degrees": 0.0, "k_mesh": [4, 2, 1], "crystals": ["CoSi₂ is indexed in Fm-3m, with a = 5.308 Å, as DFT relaxed it. It started from the Crystallography Open Database's entry 1008148, which PET-MAD relaxed first."], "structure_relaxed_by_PET_MAD": {"cell_angstrom": [[7.506, 0.0, 0.0], [0.0, 13.001, 0.0], [0.0, 0.0, 25.658]], "elements": ["Si", "Si", "Si", "Si", "Si", "Si", "Si", "Si", "Co", "Co", "Co", "Co", "Co", "Co", "Co", "Co", "Si", "Si", "Si", "Si", "Si", "Si", "Si", "Si", "Si", "Si", "Si", "Si", "Si", "Si", "Si", "Si", "Co", "Co", "Co", "Co", "Co", "Co", "Co", "Co", "Si", "Si", "Si", "Si", "Si", "Si", "Si", "Si", "Si", "Si", "Si", "Si", "Si", "Si", "Si", "Si", "Co", "Co", "Co", "Co", "Co", "Co", "Co", "Co", "Si", "Si", "Si", "Si", "Si", "Si", "Si", "Si", "Cu", "Cu", "Cu", "Cu", "Cu", "Cu", "Cu", "Cu", "Cu", "Cu", "Cu", "Cu", "Cu", "Cu", "Cu", "Cu", "Cu", "Cu", "Cu", "Cu", "Cu", "Cu", "Cu", "Cu", "Cu", "Cu", "Cu", "Cu", "Cu", "Cu", "Cu", "Cu", "Cu", "Cu", "Cu", "Cu", "Cu", "Cu", "Cu", "Cu", "Cu", "Cu", "Cu", "Cu", "Cu", "Cu", "Cu", "Cu", "Cu", "Cu", "Cu", "Cu", "Cu", "Cu", "Cu", "Cu", "Cu", "Cu", "Cu", "Cu"], "positions_angstrom": [[3.758, 8.673, 5.5], [5.635, 11.924, 5.5], [3.758, 2.173, 5.5], [5.635, 5.423, 5.5], [0.005, 8.673, 5.5], [1.881, 11.924, 5.5], [0.005, 2.173, 5.5], [1.881, 5.423, 5.5], [1.884, 7.591, 6.154], [3.76, 10.841, 6.154], [1.884, 1.09, 6.154], [3.76, 4.341, 6.154], [5.637, 7.591, 6.154], [0.007, 10.841, 6.154], [5.637, 1.09, 6.154], [0.007, 4.341, 6.154], [0.008, 6.508, 6.939], [1.884, 9.758, 6.939], [0.008, 0.007, 6.939], [1.884, 3.257, 6.939], [3.761, 6.508, 6.939], [5.638, 9.758, 6.939], [3.761, 0.007, 6.939], [5.638, 3.257, 6.939], [1.877, 7.584, 8.44], [3.753, 10.834, 8.44], [1.877, 1.084, 8.44], [3.753, 4.334, 8.44], [5.63, 7.584, 8.44], [0.0, 10.834, 8.44], [5.63, 1.084, 8.44], [0.0, 4.334, 8.44], [0.0, 6.501, 9.237], [1.877, 9.751, 9.237], [0.0, 0.0, 9.237], [1.877, 3.25, 9.237], [3.753, 6.501, 9.237], [5.63, 9.751, 9.237], [3.753, 0.0, 9.237], [5.63, 3.25, 9.237], [3.756, 8.66, 10.04], [5.627, 11.918, 10.044], [3.757, 2.176, 10.027], [5.626, 5.418, 10.015], [-0.001, 8.661, 9.964], [1.882, 11.919, 10.025], [-0.001, 2.173, 9.98], [1.883, 5.42, 9.976], [7.495, 6.465, 11.481], [1.897, 9.733, 11.516], [7.491, 12.989, 11.486], [1.896, 3.25, 11.483], [3.771, 6.497, 11.532], [5.603, 9.75, 11.536], [3.768, 13.027, 11.546], [5.61, 3.263, 11.504], [3.743, 8.663, 12.434], [5.646, 11.951, 12.471], [3.742, 2.201, 12.398], [5.648, 5.387, 12.354], [-0.006, 8.651, 12.216], [1.86, 11.946, 12.382], [0.001, 2.134, 12.258], [1.871, 5.389, 12.242], [1.796, 7.504, 12.901], [3.728, 10.87, 12.908], [1.852, 1.143, 12.881], [3.713, 4.367, 13.057], [5.697, 7.532, 12.95], [0.029, 10.773, 12.841], [5.65, 1.204, 12.969], [0.043, 4.273, 12.873], [9.887, 21.152, 14.955], [9.774, 18.545, 14.709], [9.861, 15.795, 14.658], [9.866, 13.201, 14.888], [9.768, 23.728, 14.77], [7.37, 21.144, 14.71], [7.267, 18.489, 14.795], [7.324, 15.754, 14.722], [7.446, 13.056, 14.222], [7.29, 23.656, 15.048], [12.303, 21.152, 14.923], [12.34, 18.553, 14.781], [12.301, 15.796, 14.718], [12.424, 13.175, 14.871], [12.34, 23.69, 14.9], [11.071, 22.427, 16.651], [11.075, 19.738, 16.622], [11.06, 17.174, 16.521], [11.091, 14.57, 16.589], [11.08, 11.978, 16.642], [8.583, 22.366, 16.645], [8.563, 19.762, 16.574], [8.568, 17.143, 16.521], [8.582, 14.57, 16.553], [8.57, 12.007, 16.626], [6.068, 22.341, 16.665], [6.085, 19.779, 16.591], [6.061, 17.13, 16.555], [6.094, 14.575, 16.572], [6.09, 12.002, 16.663], [9.826, 21.072, 18.377], [9.826, 18.472, 18.377], [9.826, 15.872, 18.377], [9.826, 13.272, 18.377], [9.826, 23.673, 18.377], [7.324, 21.072, 18.377], [7.324, 18.472, 18.377], [7.324, 15.872, 18.377], [7.324, 13.272, 18.377], [7.324, 23.673, 18.377], [12.328, 21.072, 18.377], [12.328, 18.472, 18.377], [12.328, 15.872, 18.377], [12.328, 13.272, 18.377], [12.328, 23.673, 18.377], [11.077, 22.372, 20.158], [11.077, 19.772, 20.158], [11.077, 17.172, 20.158], [11.077, 14.572, 20.158], [11.077, 11.972, 20.158], [8.575, 22.372, 20.158], [8.575, 19.772, 20.158], [8.575, 17.172, 20.158], [8.575, 14.572, 20.158], [8.575, 11.972, 20.158], [6.073, 22.372, 20.158], [6.073, 19.772, 20.158], [6.073, 17.172, 20.158], [6.073, 14.572, 20.158], [6.073, 11.972, 20.158]]}, "structure_relaxed_by_DFT": {"cell_angstrom": [[7.506, 0.0, 0.0], [0.0, 13.001, 0.0], [0.0, 0.0, 25.658]], "elements": ["Si", "Si", "Si", "Si", "Si", "Si", "Si", "Si", "Co", "Co", "Co", "Co", "Co", "Co", "Co", "Co", "Si", "Si", "Si", "Si", "Si", "Si", "Si", "Si", "Si", "Si", "Si", "Si", "Si", "Si", "Si", "Si", "Co", "Co", "Co", "Co", "Co", "Co", "Co", "Co", "Si", "Si", "Si", "Si", "Si", "Si", "Si", "Si", "Si", "Si", "Si", "Si", "Si", "Si", "Si", "Si", "Co", "Co", "Co", "Co", "Co", "Co", "Co", "Co", "Si", "Si", "Si", "Si", "Si", "Si", "Si", "Si", "Cu", "Cu", "Cu", "Cu", "Cu", "Cu", "Cu", "Cu", "Cu", "Cu", "Cu", "Cu", "Cu", "Cu", "Cu", "Cu", "Cu", "Cu", "Cu", "Cu", "Cu", "Cu", "Cu", "Cu", "Cu", "Cu", "Cu", "Cu", "Cu", "Cu", "Cu", "Cu", "Cu", "Cu", "Cu", "Cu", "Cu", "Cu", "Cu", "Cu", "Cu", "Cu", "Cu", "Cu", "Cu", "Cu", "Cu", "Cu", "Cu", "Cu", "Cu", "Cu", "Cu", "Cu", "Cu", "Cu", "Cu", "Cu", "Cu", "Cu"], "positions_angstrom": [[3.758, 8.673, 5.5], [5.635, 11.924, 5.5], [3.758, 2.173, 5.5], [5.635, 5.423, 5.5], [0.005, 8.673, 5.5], [1.881, 11.924, 5.5], [0.005, 2.173, 5.5], [1.881, 5.423, 5.5], [1.884, 7.591, 6.154], [3.76, 10.841, 6.154], [1.884, 1.09, 6.154], [3.76, 4.341, 6.154], [5.637, 7.591, 6.154], [0.007, 10.841, 6.154], [5.637, 1.09, 6.154], [0.007, 4.341, 6.154], [0.008, 6.508, 6.939], [1.884, 9.758, 6.939], [0.008, 0.007, 6.939], [1.884, 3.257, 6.939], [3.761, 6.508, 6.939], [5.638, 9.758, 6.939], [3.761, 0.007, 6.939], [5.638, 3.257, 6.939], [1.877, 7.584, 8.44], [3.753, 10.834, 8.44], [1.877, 1.084, 8.44], [3.753, 4.334, 8.44], [5.63, 7.584, 8.44], [0.0, 10.834, 8.44], [5.63, 1.084, 8.44], [0.0, 4.334, 8.44], [0.0, 6.501, 9.237], [1.877, 9.751, 9.237], [0.0, 0.0, 9.237], [1.877, 3.25, 9.237], [3.753, 6.501, 9.237], [5.63, 9.751, 9.237], [3.753, 0.0, 9.237], [5.63, 3.25, 9.237], [3.755, 8.664, 10.054], [5.628, 11.921, 10.061], [3.754, 2.173, 10.043], [5.626, 5.418, 10.017], [-0.0, 8.665, 9.972], [1.879, 11.921, 10.033], [-0.001, 2.172, 9.982], [1.88, 5.42, 9.974], [7.492, 6.488, 11.481], [1.897, 9.746, 11.509], [7.494, 13.004, 11.494], [1.898, 3.258, 11.488], [3.764, 6.516, 11.525], [5.603, 9.762, 11.53], [3.769, 13.036, 11.532], [5.6, 3.27, 11.504], [3.746, 8.68, 12.444], [5.646, 11.962, 12.475], [3.741, 2.193, 12.42], [5.636, 5.405, 12.335], [-0.008, 8.668, 12.228], [1.87, 11.951, 12.369], [-0.003, 2.156, 12.256], [1.87, 5.406, 12.239], [1.804, 7.52, 12.899], [3.732, 10.887, 12.91], [1.829, 1.136, 12.888], [3.712, 4.364, 13.057], [5.692, 7.54, 12.955], [0.028, 10.809, 12.828], [5.665, 1.192, 12.964], [0.027, 4.29, 12.858], [9.895, 21.132, 14.955], [9.79, 18.526, 14.722], [9.867, 15.788, 14.671], [9.859, 13.175, 14.87], [9.776, 23.689, 14.763], [7.372, 21.124, 14.731], [7.289, 18.483, 14.794], [7.341, 15.79, 14.734], [7.371, 13.16, 14.492], [7.302, 23.636, 15.018], [12.307, 21.143, 14.929], [12.357, 18.542, 14.777], [12.317, 15.803, 14.723], [12.357, 13.174, 14.844], [12.359, 23.676, 14.88], [11.08, 22.421, 16.625], [11.085, 19.724, 16.604], [11.074, 17.167, 16.511], [11.092, 14.561, 16.565], [11.084, 11.965, 16.619], [8.59, 22.36, 16.626], [8.571, 19.751, 16.564], [8.587, 17.132, 16.517], [8.576, 14.551, 16.53], [8.577, 11.991, 16.602], [6.08, 22.344, 16.645], [6.095, 19.772, 16.574], [6.072, 17.125, 16.538], [6.102, 14.557, 16.535], [6.094, 12.006, 16.611], [9.834, 21.065, 18.341], [9.834, 18.465, 18.341], [9.834, 15.864, 18.341], [9.834, 13.264, 18.341], [9.834, 23.665, 18.341], [7.332, 21.065, 18.341], [7.332, 18.465, 18.341], [7.332, 15.864, 18.341], [7.332, 13.264, 18.341], [7.332, 23.665, 18.341], [12.336, 21.065, 18.341], [12.336, 18.465, 18.341], [12.336, 15.864, 18.341], [12.336, 13.264, 18.341], [12.336, 23.665, 18.341], [11.085, 22.365, 20.121], [11.085, 19.765, 20.121], [11.085, 17.164, 20.121], [11.085, 14.564, 20.121], [11.085, 11.964, 20.121], [8.583, 22.365, 20.121], [8.583, 19.765, 20.121], [8.583, 17.164, 20.121], [8.583, 14.564, 20.121], [8.583, 11.964, 20.121], [6.081, 22.365, 20.121], [6.081, 19.765, 20.121], [6.081, 17.164, 20.121], [6.081, 14.564, 20.121], [6.081, 11.964, 20.121]]}, "run_times": ["search of a film's placings with PET-MAD (132 atoms): 65 s on 16 vCPUs (AMD EPYC).", "r²SCAN+rVV10 relaxation of a slab, 5 runs (60 to 132 atoms): 39 to 578 s each on 16 vCPUs (AMD EPYC, Intel Xeon)."]}